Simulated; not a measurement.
{"material": "amorphous Ge₄₄As₂₁Se₃₅", "family": "infrared chalcogenide glasses", "design": {"base": "Ge", "second": "Se", "second_percent": 35, "third": "As", "third_percent": 21, "fourth": null, "fourth_percent": 0}, "nominal_atomic_percent": {"As": 21.0, "Ge": 44.0, "Se": 35.0}, "method": "One cell of this glass, which learned potentials quenched from the melt and DFT then relaxed. One cell's values scatter about the glass's. The melts were cooled under a load, which was chosen to bring six trial glasses near their measured densities. So fast a quench leaves more disorder than a real glass has, and the composition may really crystallise or unmix. VASP then calculated the cells in r²SCAN+rVV10 at one k-point, without spin. A cell counts as relaxed if no force is over 0.15 eV/Å. A learned potential proposes how the ions follow a strain or a field, and directions in which it slides are pinned. That can leave one cell's modulus a fifth too high. The moduli are Voigt's averages, an upper bound. Neighbours are counted within 0.4 Å of the sum of their covalent radii but not across four-membered rings, and their means are over the atoms. The mean bond length averages each kind of bond's median. The formation energy is from the elements' crystals and molecules, whose runs had their own cutoff and k-meshes, with no correction. The electrons' responses are plain r²SCAN's. The spectrum is of independent electrons on a finer mesh, with the empty bands raised by HSE06's shift. Tauc's line is fitted where α is 100,000 to 400,000 per cm. The index is at 1550 nm, from that spectrum alone. The index leaves out the defects' absorption, below the Tauc gap or under 0.25 eV in r²SCAN. A nearly gapless cell's index can be a fifth from the others'.", "check_against_measurements": {"summary": "Against measurements on chalcogenide films and glasses, this method's mean error, and its root-mean-square error in a change, were: density 3% low and 4% (32 cases, and 1 with no value); Young's modulus 14% low and 20% (32 cases); index 7% high and 11% (18 cases); dielectric constant κ 4% high and 24% (8 cases, and 2 with no value); Tauc gap 22% low and 29% (27 cases). Over amorphous materials of all sorts, they were 1% high and 2% for 50 bond lengths, and 1% high and 13% for 53 coordination numbers. Between like materials the Tauc gap did no better than predicting no change. There were too few cases to judge dielectric constant κ. No formation energy or thermal conductivity was compared.", "properties": {"density": {"bar": "met", "least_change_taken_as_resolved": "10%"}, "Young's modulus": {"bar": "missed, with an error in a change of 20%, against a bar of 13% and 44% for predicting no change", "least_change_taken_as_resolved": "22%"}, "refractive index": {"bar": "missed, with an error in a change of 11%, against a bar of 3.5% and 22% for predicting no change", "least_change_taken_as_resolved": "13%"}, "mean bond length": {"bar": "missed, with an error in a change of 2.7% among films, against a bar of 2% and 22% for predicting no change", "least_change_taken_as_resolved": "4%"}, "mean coordination number": {"bar": "missed, with an error in a change of 13% (15% among films), against a bar of 10% and 69% for predicting no change", "least_change_taken_as_resolved": "17%"}}, "failed": {"Tauc gap, between like materials": "an error in a change of 29%, against a bar of 9% and 24% for predicting no change"}}, "atoms_in_the_cell": {"As": 20, "Ge": 43, "Se": 34}, "density_g_per_cm3": 4.792, "youngs_modulus_gpa": 37.865, "mean_coordination": 3.052, "mean_bond_length_angstrom": 2.455, "formation_energy_ev_per_atom": -0.051, "bulk_modulus_gpa": 25.861, "shear_modulus_gpa": 15.074, "failures": [], "structure_from_the_learned_potential": {"cubic_cell_side_angstrom": 13.749, "positions_angstrom": {"As": [[4.982, 8.363, 4.118], [8.076, 6.459, 7.431], [13.543, 10.848, 11.8], [10.302, 9.77, 8.704], [9.437, 3.381, 5.195], [2.45, 10.561, 9.36], [12.76, 9.987, 8.466], [4.642, 7.913, 7.529], [11.816, 4.534, 1.505], [2.014, 7.907, 2.585], [11.997, 11.736, 5.526], [11.564, 0.389, 5.083], [0.696, 11.673, 5.188], [1.112, 12.747, 7.389], [8.934, 6.993, 3.366], [4.125, 9.062, 1.896], [13.245, 8.743, 10.566], [13.461, 0.728, 3.371], [1.626, 10.211, 13.305], [9.875, 5.134, 8.471]], "Ge": [[2.329, 1.945, 9.014], [2.191, 8.275, 8.225], [7.977, 5.46, 11.829], [7.28, 6.052, 1.855], [8.843, 11.866, 9.455], [8.784, 3.107, 9.493], [5.157, 6.153, 3.112], [0.194, 5.547, 6.798], [10.786, 8.566, 10.796], [6.46, 10.691, 10.036], [3.931, 3.982, 11.759], [9.537, 13.084, 3.783], [4.512, 0.687, 0.723], [2.508, 4.721, 0.045], [10.096, 6.175, 10.702], [10.761, 10.86, 3.394], [11.905, 1.883, 7.115], [3.327, 13.336, 6.569], [10.039, 3.394, 2.81], [0.896, 8.019, 0.428], [13.167, 2.411, 1.483], [1.38, 1.956, 4.777], [10.996, 3.544, 13.022], [4.633, 10.224, 8.326], [1.757, 4.378, 4.206], [10.348, 13.454, 0.055], [0.591, 1.402, 7.159], [6.524, 2.453, 3.431], [10.047, 1.026, 8.667], [6.199, 12.02, 2.574], [3.266, 9.776, 11.514], [5.908, 4.999, 10.526], [2.891, 5.62, 2.341], [11.474, 4.326, 6.446], [4.317, 1.56, 12.166], [5.309, 7.259, 9.782], [3.696, 11.408, 2.977], [13.281, 8.107, 6.912], [11.921, 10.256, 13.52], [7.388, 8.869, 3.808], [4.817, 13.208, 9.782], [9.539, 8.375, 6.792], [8.172, 5.465, 5.16]], "Se": [[7.918, 3.761, 1.607], [7.463, 7.089, 13.495], [6.542, 3.6, 8.704], [4.399, 1.331, 7.881], [1.544, 2.528, 0.339], [8.184, 10.04, 5.755], [6.322, 0.834, 11.122], [5.207, 11.076, 12.087], [13.293, 5.271, 4.292], [7.266, 13.107, 4.498], [3.389, 0.68, 4.471], [2.616, 5.371, 6.175], [4.519, 2.729, 2.015], [6.656, 13.444, 0.707], [4.819, 11.517, 6.331], [7.7, 10.242, 1.9], [10.548, 13.321, 10.505], [8.432, 13.376, 7.598], [0.681, 5.977, 12.968], [2.361, 4.141, 9.936], [8.686, 3.096, 12.121], [12.042, 12.07, 1.367], [12.16, 1.368, 13.134], [11.394, 8.069, 5.343], [5.875, 4.608, 4.856], [9.574, 1.056, 2.04], [2.566, 0.357, 10.922], [3.686, 7.446, 11.521], [7.377, 8.44, 10.251], [9.789, 9.982, 12.455], [1.341, 9.335, 5.81], [12.294, 8.237, 0.909], [11.926, 4.682, 11.149], [2.872, 12.793, 1.064]]}}, "structure_relaxed_by_dft": {"cubic_cell_side_angstrom": 13.629, "positions_angstrom": {"As": [[4.952, 8.405, 4.097], [8.095, 6.482, 7.303], [13.37, 10.744, 11.725], [10.171, 9.782, 8.694], [9.21, 3.197, 4.998], [2.378, 10.374, 9.254], [12.621, 9.888, 8.415], [4.606, 7.761, 7.506], [11.649, 4.401, 1.415], [1.991, 7.95, 2.593], [11.838, 11.573, 5.558], [11.561, 0.307, 4.828], [0.669, 11.521, 5.242], [1.068, 12.627, 7.438], [8.816, 6.875, 3.248], [4.167, 8.949, 1.78], [13.108, 8.632, 10.511], [13.533, 0.582, 3.205], [1.591, 10.153, 13.219], [10.165, 5.476, 8.143]], "Ge": [[2.311, 1.975, 8.934], [2.192, 7.99, 8.32], [8.038, 5.069, 11.751], [7.058, 5.946, 1.821], [9.046, 12.099, 9.885], [8.984, 3.471, 9.233], [5.038, 6.154, 3.181], [0.107, 5.482, 6.987], [10.632, 8.453, 10.736], [6.489, 10.682, 9.935], [3.923, 3.978, 11.634], [9.46, 12.933, 3.624], [4.318, 0.714, 0.751], [2.506, 4.729, 0.067], [9.962, 6.06, 10.561], [10.587, 10.634, 3.424], [11.783, 1.833, 6.794], [3.323, 13.184, 6.605], [9.755, 3.243, 2.61], [0.871, 7.971, 0.447], [13.045, 2.309, 1.446], [1.369, 1.891, 4.764], [11.065, 3.441, 12.801], [4.639, 10.082, 8.335], [1.666, 4.304, 4.223], [10.299, 13.248, 13.476], [0.576, 1.413, 7.116], [6.178, 2.445, 3.679], [10.015, 1.251, 8.475], [6.094, 11.962, 2.627], [3.228, 9.693, 11.419], [6.013, 4.764, 10.312], [2.78, 5.633, 2.389], [11.293, 4.151, 6.043], [4.231, 1.556, 12.055], [5.363, 7.09, 9.726], [3.591, 11.228, 2.977], [13.104, 8.003, 6.843], [11.786, 10.102, 13.449], [7.364, 8.825, 3.735], [5.051, 13.206, 9.61], [9.462, 8.441, 6.723], [8.098, 5.391, 5.092]], "Se": [[7.479, 3.595, 1.726], [7.1, 6.76, 13.269], [6.728, 3.657, 8.286], [4.397, 1.421, 7.787], [1.429, 2.572, 0.141], [8.184, 10.119, 5.592], [6.333, 1.043, 11.054], [5.132, 11.004, 11.984], [12.992, 5.143, 4.424], [7.253, 13.097, 4.524], [3.375, 0.602, 4.475], [2.481, 5.334, 6.204], [4.269, 2.738, 2.067], [6.472, 13.405, 0.766], [4.851, 11.422, 6.336], [7.608, 10.228, 1.817], [11.26, 13.568, 9.997], [8.2, 13.391, 7.946], [0.665, 5.966, 12.841], [2.298, 4.164, 9.851], [8.802, 2.87, 12.482], [11.874, 11.917, 1.374], [12.196, 1.247, 12.981], [11.289, 8.098, 5.22], [5.711, 4.687, 4.984], [9.402, 0.935, 1.817], [2.59, 0.306, 10.749], [3.666, 7.331, 11.423], [7.313, 8.372, 10.23], [9.654, 9.818, 12.47], [1.371, 9.182, 5.844], [12.174, 8.12, 1.016], [11.879, 4.568, 10.882], [2.68, 12.743, 1.174]]}}, "run_times": ["melt and quench on a learned NEP in LAMMPS, and an anneal on PET-MAD-S 1.6, 6 runs (97 to 103 atoms): 1,204 to 1,380 s each on 4 vCPUs (AMD EPYC).", "r²SCAN+rVV10 relaxation in VASP, 6 runs (97 to 103 atoms): 584 to 1,881 s each on 16 vCPUs (AMD EPYC, Intel Xeon).", "r²SCAN response to a field in VASP, 3 runs (97 to 103 atoms): 1,419 to 3,428 s each on 16 vCPUs (AMD EPYC).", "r²SCAN+rVV10 force constants in VASP, 3 runs (97 to 103 atoms): 462 to 788 s each on 16 vCPUs (AMD EPYC).", "r²SCAN+rVV10 elastic constants in VASP, 6 runs (97 to 103 atoms): 739 to 1,298 s each on 16 vCPUs (AMD EPYC).", "HSE06 levels in VASP, 4 runs (97 to 103 atoms): 108 to 204 s each on 16 vCPUs (AMD EPYC, Intel Xeon).", "r²SCAN optical spectrum in VASP, 4 runs (97 to 103 atoms): 313 to 498 s each on 16 vCPUs (AMD EPYC, Intel Xeon).", "r²SCAN response to a field in VASP, with no result: 144 s on 16 vCPUs (AMD EPYC)."]}